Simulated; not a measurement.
{"formula": "Ga3AlN4", "space_group": "Pm", "property": "point defect", "of": {"defect": "Si on Ga's site", "site": ["Ga", "1b", 0.0001, 0.5, 0.4964]}, "method": {"name": "HSE06 supercell at one k-point, with the atoms held where r²SCAN left them after a search in PBEsol, and corrected for its size", "program": "VASP 6.6.1, with our DFT code for the band gap and the permittivities, and pydefect 0.10.1 for the correction", "known_error": "Twenty donors' levels were 0.13 eV from measured ones on average, but the eight deeper than 0.1 eV were 0.3 off and the worst 1.2."}, "notes": ["Only the nearest neighbours are listed, so longer bonds may be left out.", "The remaining notes are on the crystal's structure and ground state.", "The gap in r²SCAN is typically 20 to 30% too narrow, by our tests."], "caution": "Some of these results are doubtful; see the notes after them.", "structure": {"cell": {"a": 5.139, "b": 3.163, "c": 5.477, "beta": 90.04}, "sites": [["Ga", "1a", 0, 0, 0], ["Ga", "1a", 0.4994, 0, 0.6653], ["Ga", "1b", 0.0001, 0.5, 0.4964], ["Al", "1b", 0.4987, 0.5, 0.1642], ["N", "1a", 0.3819, 0, 0.0055], ["N", "1a", 0.879, 0, 0.6653], ["N", "1b", 0.3798, 0.5, 0.4909], ["N", "1b", 0.8675, 0.5, 0.1642]], "relaxed_in": "r²SCAN", "starting_structure": "a calculated one from the Materials Project"}, "values": {"host_band_gap_eV": 3.72, "stable_charges": [1, 0], "transition_levels": [{"charges": "+1/0", "above_valence_band_eV": 3.68, "below_conduction_band_eV": 0.04, "kind": "shallow donor"}]}, "ground_state": {"method": "r²SCAN", "program": "our DFT code", "energy_above_hull_meV_per_atom": 4, "magnetic_order": "none"}, "notes_on_the_results": {"notes": ["Charges from +1 to −1 were calculated, in a supercell of 64 atoms whose images lie 9.8 Å apart. There, at one mean-value k-point, away from Γ, VASP relaxed eleven defect structures with PBEsol, and then, with r²SCAN, the best at each charge that the defect held. A relaxation stops, often at its first step in the second functional, once it is predicted to gain under 4 meV more in the first or 8 meV in the second, and that gain is counted. One that runs out of steps may have up to 50 meV left. The size correction (after Kumagai and Oba) uses a static permittivity of 9.0 to 10.1 by axis. Of three sites it is on the one that is lowest at a charge of +1, by 0.10 and 0.23 eV in PBEsol. Its other charges were started only there, and on another site its levels may differ.", "VASP then ran HSE06 on two of the defect's structures and on the perfect cell, with the atoms held. Those are the states that were stable in r²SCAN or might become so, and the hybrid hasn't tested any other charge. The valence-band top is the perfect cell's highest level, moved by r²SCAN's step from its k-point to the true top, and the gap of 3.7 eV is HSE06's by our DFT code.", "As the Fermi level rises through the gap, the defect's charge goes from +1 to 0. (+1/0) is shallow: no deeper state of its electron was found, and a hydrogen-like model with a calculated band mass of 0.23 free-electron masses binds it by roughly 0.035 eV. No negative state was found to be stable in the gap.", "Counting from the valence-band top, the study from r²SCAN's energies, in the same gap, has (+1/0) shallow, about 0.035 eV from the conduction-band bottom by a hydrogen-like model.", "At a charge of +1, it has 4 N at 1.78 Å, where Ga had 4 N at 1.94 Å.", "In HSE06 some of the charge is in a band at a charge of 0, so that state is left out.", "These further numbers aren't settled. A state at a charge of 0 isn't counted, since some of the charge is in a band. If it is counted, then by HSE06's own states, at +1 and 0, (+1/0) lies 0.76 eV inside the conduction band. The energy of so spread an electron depends on the cell. At its one k-point, the perfect crystal's lowest empty level lies 1.23 eV above the conduction-band bottom, and the electron gains up to 0.18 eV by exchange with itself.", "A shallow level's depth isn't the hybrid's own, since the model takes its mass and permittivity from the study in r²SCAN. HSE06 often makes so wide a gap too narrow, by a few tenths of an eV or, in the widest, by over 2 eV, so levels may lie further from one edge or both than is given, and one just inside the true gap may be missed.", "The remaining notes are on the crystal's structure and ground state.", "An estimate puts this formula's other structure higher. It rests on a stored DFT result in our DFT code's r²SCAN."]}, "run_times": {"this_property": ["Our DFT code, r²SCAN single point (8 atoms, 90 k-points): 5 s on 4 vCPUs (AMD EPYC 9R45).", "Our DFT code, HSE06 single point with band energies (8 atoms, 108 k-points, bands at 1 k-point): 26 s on 16 vCPUs (Intel Xeon).", "Our DFT code, r²SCAN single point with band energies (8 atoms, 216 k-points, bands at 4 k-points): 6 s on 4 vCPUs (AMD EPYC 9R45).", "Our DFT code, r²SCAN DFPT Γ-point phonons, permittivity and Born charges with their ground state (8 atoms, 168 k-points, further k-points of its own for the field's response): 50 s on 4 vCPUs (Intel Xeon Platinum 8488C).", "pydefect, finite-size charge corrections, 11 runs: 2 s each on 4 vCPUs, summing to 22 s.", "Its runs, timed or not, include those on the perfect crystal, and the semilocal search for the defect's structures."]}}